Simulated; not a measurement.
{"formula": "Ni7PdSi8", "space_group": "P-1", "property": "surface energy and work function", "of": {"face": "(-1 1 1)", "termination": "Ni2Si2, with Ni2Si2 at 0.60 Å and 2 Si at 0.99 Å beneath it as cut"}, "method": {"name": "r²SCAN on a slab", "program": "dft", "known_error": "In our r²SCAN tests, work functions were 0.2 eV too low on average and up to 0.7 (37 faces of 16 crystals), and five elements' mean surface energies within 21% of measurement; compounds' are untested."}, "notes": ["The slab has no spin, so any moment that Ni would take up at the face is left out.", "The surface stress is rough: in our test on one face of a metal, it went from 0.8 to 1.9 N/m with the mesh and the thickness.", "The cut breaks 24.2 Ni–Si (2.26 to 2.46 Å), 6.6 Ni–Ni (2.70 to 2.74 Å), 2.2 Ni–Pd (2.74 Å), 2.2 Pd–Si (2.40 Å) and 2.2 Si–Si (2.62 Å) bonds per nm², for the two new faces together.", "The slab is bare and stoichiometric. A learned potential (PET-OMat) chose its cut and starting positions, from which r²SCAN relaxed it. A reconstruction may have been missed, and no other thickness was tried."], "values": {"surface_energy_J_per_m2": 1.67, "work_function_eV": 4.69, "tensile_surface_stress_averaged_over_directions_N_per_m": 1.7, "outer_atoms_move_out_from_slab_middle_A": {"Ni": -0.29, "Si": {"least": -0.25, "greatest": -0.11}}}, "structure": {"cell": {"a": 7.653, "b": 7.67, "c": 8.481, "alpha": 114.39, "beta": 114.27, "gamma": 94.95}, "sites": [["Ni", "2i", 0.029, 0.3393, 0.3773], ["Ni", "2i", 0.1616, 0.9668, 0.6213], ["Ni", "2i", 0.2247, 0.9147, 0.1267], ["Ni", "2i", 0.2777, 0.5907, 0.8701], ["Ni", "2i", 0.3405, 0.5273, 0.3751], ["Ni", "2i", 0.4137, 0.2195, 0.1277], ["Ni", "2i", 0.4686, 0.1564, 0.6196], ["Pd", "2i", 0.0921, 0.2783, 0.8748], ["Si", "2i", 0.064, 0.6349, 0.382], ["Si", "2i", 0.1118, 0.1894, 0.1309], ["Si", "2i", 0.1414, 0.0673, 0.3821], ["Si", "2i", 0.2111, 0.622, 0.1345], ["Si", "2i", 0.3063, 0.8897, 0.8744], ["Si", "2i", 0.3629, 0.4448, 0.6257], ["Si", "2i", 0.4016, 0.3053, 0.8747], ["Si", "2i", 0.4418, 0.8598, 0.6236]], "relaxed_in": "r²SCAN", "starting_structure": "an ordered model of a disordered alloy, made by putting other elements into a structure from the Materials Project or the Crystallography Open Database and relaxing it with the learned potential PET-OMat", "slab": {"atoms": 96, "thickness_A": 13.0, "surface_cell": {"a": 8.78, "b": 10.36, "gamma": 90.0}}}, "ground_state": {"method": "r²SCAN", "program": "dft", "energy_above_hull_meV_per_atom": 21, "magnetic_order": "none"}, "notes_on_the_results": {"notes": ["Another cut of this face gives 1.65 J/m²."]}, "run_times": {"this_property": ["The learned potential PET-OMat, first guess at the structure, which DFT may not use (32 atoms): 12 s on 4 vCPUs (AMD EPYC).", "The learned potential PET-OMat, screening and relaxations of candidate slabs, 3 runs (at most 112 atoms): from 50 s (1 face) to 3.7 min (14 faces) on 16 vCPUs, summing to 5.4 min.", "r²SCAN relaxation in a fixed cell, 6 runs (cell with vacuum): from 81 s (64 atoms, 25 k-points, 5 steps) to 3.2 min (64 atoms, 25 k-points, 7 steps) on 16 vCPUs (AMD EPYC), summing to 14 min.", "r²SCAN single point, 9 runs: from 1.7 min to 4.7 min (both of those: 64 atoms, 56 k-points, cell with vacuum) on 16 vCPUs (AMD EPYC), summing to 24 min.", "Together these used 11 vCPU-hours.", "These runs were for 6 cuts of its faces together."]}}